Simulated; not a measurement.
{"formula": "MoAlB", "space_group": "Cmcm", "property": "phonon-limited electrical resistivity", "method": {"name": "Harmonic phonons and their coupling to the electrons by linear response in r²SCAN, without spin–orbit coupling, and then the Boltzmann equation, whose result our own script scales to the converged plasma energy", "program": "dft", "known_error": "In our tests it gave 0.35 to 1.6 times the measured resistivities of 37 compounds, and typically 0.85 times."}, "notes": ["The mesh of phonons stands for a supercell 12 Å wide. The electrons' smearing of 0.4 eV, with which the phonons were calculated, can hide a weak charge-density wave. For the sums over the Fermi surface, the phonons and their coupling were interpolated onto a much denser mesh.", "The resistivity that is given without an axis is the inverse of the conductivity's mean over directions, the mean free path is a mean too, and the plasma energy a root mean square.", "In our tests on 20 superconductors, λ in r²SCAN was typically 1.5 times the value inferred from experiment."], "caution": "Some of these results are doubtful; see the notes after them.", "structure": {"cell": {"a": 3.203, "b": 13.976, "c": 3.098}, "sites": [["Mo", "4c", 0, 0.0893, 0.25], ["Al", "4c", 0, 0.3014, 0.25], ["B", "4c", 0, 0.4664, 0.25]], "relaxed_in": "r²SCAN", "starting_structure": "a measured one from the Crystallography Open Database"}, "values": {"resistivity_300K_microohm_cm": 22, "resistivity_by_axis_300K_microohm_cm": {"a": 12, "b": 80, "c": 24}, "resistivity_rise_300K_percent_per_K": 0.44, "resistivity_77K_microohm_cm": 1.8, "resistivity_of_8nm_wire_along_best_of_three_axes_300K_microohm_cm": 24, "current_weighted_mean_free_path_300K_nm": 12, "drude_lifetime_300K_fs": 23, "electronic_thermal_conductivity_by_wiedemann_franz_300K_W_per_m_K": 34, "plasma_energy_eV": 3.1, "plasma_energy_by_axis_eV": {"a": 4.2, "b": 1.8, "c": 3.0}, "root_mean_square_fermi_speed_1e6_m_per_s": 0.44, "states_of_both_spins_at_fermi_level_per_eV_per_atom": 0.23, "electron_phonon_coupling_lambda": 0.22, "transport_electron_phonon_coupling": 0.23, "phonon_energy_below_which_half_of_the_transport_coupling_lies_meV": 30, "phonon_energy_below_which_half_of_the_resistivity_at_77K_lies_meV": 21}, "measured": ["Measured: resistivity 34.4 μΩ cm (ceramic, hot-pressed, up to 96.7% dense).", "Measured: resistivity 36 μΩ cm (polycrystal, 300 K, four-probe).", "Measured: resistivity 64 μΩ cm (single crystal, 300 K)."], "ground_state": {"method": "r²SCAN", "program": "dft", "energy_above_hull_meV_per_atom": 0, "magnetic_order": "none"}, "notes_on_the_results": {"notes": ["In μΩ cm, the resistivity is 1207 times the transport coupling, λ_tr, over the square of the plasma energy in eV, times 0.83 for how fully 300 K excites the phonons, and times 0.91 for the rest: the current favours the states that scatter least, and the bands change within kT of the Fermi level. The rise with temperature and the value at 77 K are by Ziman's formula, which at 77 K lay 10 to 80% above the full Boltzmann equation in our tests.", "The wire is a square one along a, the best of three directions at right angles, whose walls scatter every electron diffusely. Wires in other directions may differ: in our two tests on cubic metals, they gave up to 7% more in NiAl, and about twice as much in ReO₃.", "The mean free path isn't scaled to the converged plasma energy, and its convergence with the mesh for the Fermi surface wasn't checked. With an eighth of the points on the mesh for the Fermi surface, the resistivity comes out 3% lower, and changes by up to 5% along single directions, and the wire's differs by 3%. The full mesh's density of states is within 3% of the converged one. The phonons' own mesh wasn't refined. At q = (0, 1, 0), q = (0, 1, 0.5), q = (0.5, 0.5, 0) and q = (0.5, 0.5, 0.5) in the reciprocal axes of the cell that is given, where a distortion would double the primitive cell, the phonons are merely interpolated, so an instability there could be missed."]}, "run_times": {"this_property": ["r²SCAN single point, 2 runs (6 atoms): 5 s (128 k-points) and 9 s (1,200 k-points) on 4 vCPUs (AMD EPYC).", "r²SCAN relaxation (6 atoms, 540 k-points, 4 steps): 12 s on 4 vCPUs (AMD EPYC).", "r²SCAN DFPT electron–phonon coupling with its ground state, Boltzmann resistivity and Eliashberg equations (6 atoms, 540 k-points, 20-point q-mesh, 10,240-point fine k- and q-mesh): 60 min on 60 vCPUs (Intel Xeon).", "Together these used 60 vCPU-hours."]}}